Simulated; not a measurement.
{"formula": "Zr6AuGa", "space_group": "Pm-3", "property": "Mössbauer parameters", "of": {"nucleus": "197Au"}, "method": {"name": "r²SCAN", "program": "dft", "known_error": "In our tests on ten salts, and no alloy, its splittings missed the measured ones by 0.4 mm/s on average, and by as much where they were small."}, "notes": ["The parameters are for atoms at rest. They are calculated with harder PAW data than usual. Velocities are for the γ ray of 77.3 keV.", "The line was fitted to shifts from −1.47 to +2.45 mm/s, so one outside that range may be further off.", "The values leave out spin–orbit coupling."], "values": {"sites": {"Au": {"isomer_shift_mm_per_s": null, "quadrupole_splitting_mm_per_s": 0}}}, "structure": {"cell": {"a": 5.494}, "sites": [["Zr", "6f", 0.2486, 0, 0.5], ["Au", "1a", 0, 0, 0], ["Ga", "1b", 0.5, 0.5, 0.5]], "relaxed_in": "r²SCAN", "starting_structure": "a guess, made by putting other elements into a known structure and scaling its cell"}, "ground_state": {"method": "r²SCAN", "program": "dft", "energy_above_hull_meV_per_atom": 19, "magnetic_order": "none"}, "notes_on_the_results": {"notes": ["At Au the isomer shift comes out as +4.94 mm/s.", "By Löwdin's projections, Au's d orbitals hold 9.45 electrons. These counts move charge from anions to cations, so they compare only between sites with like neighbours, and to about 0.03 electron.", "The isomer shift is against a source in Pt, from the density at the nucleus by a straight line that is fitted to the measured shifts of 12 sites. It misses those by nearly a fifth of their range, so the shift isn't given as a value."]}, "run_times": {"this_property": ["r²SCAN single point with electric field gradients (8 atoms, 2,662 k-points, 800 eV cutoff): 30 s on 16 vCPUs (AMD EPYC).", "r²SCAN single point with electric field gradients (8 atoms, 1,024 k-points, 800 eV cutoff): 36 s on 4 vCPUs (AMD EPYC).", "r²SCAN single point (8 atoms, 9×9×9 k-mesh): 17 s on 4 vCPUs (AMD EPYC).", "Together these used 12 vCPU-minutes."]}}